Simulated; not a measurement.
{"formula": "RbIrCl6", "space_group": "R-3m", "property": "magnetic ground state among collinear orders", "method": {"name": "r²SCAN+rVV10", "program": "dft", "known_error": "On insulators without a U in our tests, it told rightly whether a magnet has a net moment or is an antiferromagnet in 124 of 135, missed measured ordered moments by 0.4 μB on average, and gave an order to 9 of 22 that really have none. Its competing phases and elements may have used any of our builds. Put on one zero, their energies agreed within 0.13 meV per atom in nine of ten, but about one magnetic run in fifty ended in another state."}, "notes": ["The moments are spins alone, and a site's is that within a sphere whose radius is about 0.4 of its atom's shortest bond. That holds only a third to three quarters of a 4d or 5d ion's spin.", "Without a U, the gap in r²SCAN+rVV10 of a compound with moments on an open d shell can be several times too narrow."], "caution": "Some of these results are doubtful; see the notes after them.", "structure": {"cell": {"a": 9.279, "c": 8.381}, "sites": [["Rb", "3a", 0, 0, 0], ["Ir", "3b", 0, 0, 0.5], ["Cl", "18h", 0.1164, 0.8836, 0.6598]], "relaxed_in": "r²SCAN+rVV10", "starting_structure": "a calculated one, made by putting other elements into a structure from the Materials Project or the Crystallography Open Database and relaxing it with the learned potential PET-OMat"}, "values": {"magnetic_order": "antiferromagnetic", "kind_of_order_is_decided_in_this_method": true, "net_moment_μB_per_formula_unit": 0.0, "site_moments_μB": {"Ir": [0.83, -0.83], "Cl": [0.07, -0.07]}, "list_of_orders": [{"order": "the ground state's order (spins opposed in all of the Ir–Ir pairs at 6.04 Å)", "energy_meV_per_magnetic_atom": -33}, {"order": "spins opposed in 2/3 of the Ir–Ir pairs at 6.04 Å", "energy_meV_per_magnetic_atom": -26}, {"order": "spins opposed in 1/3 of the Ir–Ir pairs at 6.04 Å", "energy_meV_per_magnetic_atom": -15.0}, {"order": "parallel spins", "energy_meV_per_magnetic_atom": 0}]}, "ground_state": {"method": "r²SCAN+rVV10", "program": "dft", "energy_above_hull_meV_per_atom": 35}, "notes_on_the_results": {"notes": ["By their coarse meshes of k-points, the list's energies can be several meV off.", "Spins are opposed in all of the Ir–Ir pairs at 6.04 Å and in none at 7.74 Å. The spins form alternating (001) layers, 2.8 Å apart. With its spins parallel, the net moment is 2.00 μB per formula unit, which counts the spin outside the spheres too.", "This is the lowest state found from seven collinear starts. The list's distances and energies, per Ir, are from rougher runs with fewer k-points, on the structure relaxed from parallel spins. With the full k-points, and relaxed only where that promised a gain, this state lies 34 meV per Ir below parallel spins. Relaxing this order promised next to no gain, so its structure is the one to which the parallel start relaxed. The list leaves out the state without moments, which lies at +147.", "Its bands and formation energy have no values with spin–orbit coupling, since the run with it ended with other moments than the run without, which may or may not be the coupling's doing.", "The sizes of their spin moments in μB with the coupling, and in brackets without it, are: Ir 0.00 (0.83).", "The ground state leaves out spin–orbit coupling, which is strong on Ir, and can change or remove the moments, and with them the order and any gap.", "By the formula's charges, its Ir has four 5d electrons, and in an octahedron spin–orbit coupling usually leaves such an ion with no moment (J = 0). So the real crystal may well have no moments on Ir, and no order of them. In our tests K₂OsBr₆ and Ba₂YIrO₆ kept their moments even with the coupling, though both are really non-magnetic (Warzanowski et al., doi:10.1103/PhysRevB.108.125120, 2023; and Hammerath et al., arXiv:1707.06027, 2017)."]}}